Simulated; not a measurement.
{"formula": "GdMnSi", "space_group": "P4/nmm", "property": "optical response and colour of a metal", "method": {"name": "r²SCAN", "program": "dft", "known_error": "In our tests on 21 metals, its reflectance near 633 nm missed the measured one by 4 percentage points in the median, but by 19 to 28 in copper, TiN and AuAl₂, and in an earlier test by 38 in VN."}, "notes": ["The spectrum is that of independent particles, without local fields or spin–orbit coupling. The free electrons' damping isn't calculated, but taken as 0.1 eV. The transitions between bands are smeared by 0.1 eV, and their lifetimes, which would smooth peaks and dips, are left out.", "A reflectance is a flat surface's at normal incidence, and the colour is that of its mirror reflection in daylight. They and ε are means over polarisations. The film is free-standing and has that mean ε, and the sunlight is AM1.5G. The sphere is far smaller than the wavelength, and a value for a range is a mean over photon energy.", "These are the figures of the magnetic order that is given, and can change much with that order. The plasma energy and colour can be far off if the moments are false. r²SCAN misplaces the f levels of Gd, so the transitions from or to them are unreliable.", "The lowest plasmon is taken as the first energy at which ε₁ rises through zero with an ε₂ under 2, or under 5 if that zero is sharp. The strongest peak of energy loss can lie far higher. Over 8 eV ε₁ often grazes zero, so the plasmon can be many eV wide, and another zero could have counted. Its energy hasn't been tested against measurement.", "The remaining notes are on the crystal's structure and ground state.", "r²SCAN can give a metal moments that are too large, or that the real one lacks, and can choose the wrong order.", "r²SCAN's large moments on Mn made several metals' volumes over 5% too large in our tests."], "caution": "The crystal's structure or ground state is in some doubt; see the notes after the results.", "values": {"unscreened_plasma_energy_of_free_electrons_eV": 1.5, "least_unscreened_plasma_energy_over_polarisations_eV": 1.45, "polarisation_of_plasmon_and_onset": "none, as they are those of the mean ε", "lowest_plasmon_eV": 15.32, "interband_onset_eV": null, "reflectance_percent": {"450 nm": 45, "550 nm": 47, "633 nm": 46, "650 nm": 46}, "permittivity_at_633_nm": {"ε1": 7.5, "ε2": 17}, "interband_ε2": {"0.5 eV": 21, "0.75 eV": 24, "1 eV": 22, "1.25 eV": 23, "1.5 eV": 21, "2 eV": 17, "3 eV": 12, "5 eV": 8.9}, "colour_CIELAB": {"L*": 74, "a*": -1, "b*": 2, "C*": 2}, "sunlight_absorbed_by_an_opaque_piece_percent": 52, "daylight_through_a_10_nm_film_percent": 27, "width_of_hyperbolic_range_eV": 0.0, "absorption_of_a_small_sphere_in_water_um2_per_um3": {"400 to 700 nm": 14, "700 to 1350 nm": 4.7}, "mean_interband_ε2_from_800_to_2500_nm": 23}, "structure": {"origin_choice": 2, "cell": {"a": 4.033, "c": 7.279}, "sites": [["Gd", "2c", 0.25, 0.25, 0.3427], ["Mn", "2a", 0.75, 0.25, 0], ["Si", "2c", 0.25, 0.25, 0.7867]], "relaxed_in": "r²SCAN", "starting_structure": "a calculated one from the Materials Project"}, "ground_state": {"method": "r²SCAN", "program": "dft", "energy_above_hull_meV_per_atom": 0, "magnetic_order": "ferrimagnetic", "kind_of_order_is_decided_in_this_method": false}, "notes_on_the_results": {"notes": ["The mean ε₁ first rises through zero at 0.21 eV, but with an ε₂ of 31 that is too damped to count as a plasmon. The lowest zero that is sharp, or has little loss, is the plasmon at 15.32 eV.", "Up to 8 eV, the mean ε₂ of the transitions between bands has a local peak of 25 at 0.7 eV. It is already over 1 at 0.3 eV, the lowest energy that is looked at, so no onset is given. A clear window, in which it stays under 1 just above the plasmon, is looked for only where the plasmon lies under 5 eV.", "The absorption of a small sphere of it in water has no strong, clear peak between 0.5 and 5 eV, but rises to 52 μm² per μm³ by 5 eV. The sphere's plasmon needs ε₁ near −3.5 and a small ε₂.", "From 4.51 eV to 5.26 eV, ε₁ is negative for one polarisation and positive for another, and that is the widest of several such stretches. But to count as hyperbolic it has to be larger in size than ε₂ in both, and no such range is 0.05 eV wide. Within that stretch it comes nearest at 4.88 eV, where ε is 1.4 + 9.4i across c and −0.97 + 8.6i along c.", "The remaining notes are on the crystal's structure and ground state.", "Learned potentials relaxed some other structures of this formula and put them higher, and DFT didn't calculate them, so one may still be lower.", "The magnetic order is undecided, since the lowest states are too close to rank with confidence."]}, "run_times": {"this_property": ["r²SCAN single point with independent-particle optics (6 atoms, 784 k-points, 69 empty bands, spin-polarised): 35 min on 4 vCPUs (AMD EPYC)."]}}